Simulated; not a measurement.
{"formula": "K2PdSe10", "space_group": "Pbam", "property": "the gap and the moments in HISS, a hybrid with two range separations", "method": {"name": "a middle-range hybrid, starting from the crystal as relaxed in r²SCAN+rVV10", "program": "dft", "run_in": "HISS", "in_general": "HISS has exact exchange only at middle range (Lucero et al., 2012). Spin–orbit coupling and zero-point motion are left out. Allowing for those, in our tests it usually beat HSE06 in main-group semiconductors above 1.5 eV (tetrahedral ones mostly within 0.3), copper and silver halides, and wide-gap ionic crystals, though there it stays too narrow. Narrower gaps were too wide, and transition-metal oxides' by up to 3 eV. The DFT code gives the levels and the moments, and our own scripts find the band edges among them.", "caveats": ["The authors of HISS fitted its three parameters partly to the band gaps of a small set of solids, and this crystal may have been among them."]}, "notes": ["The DFT code calculated the crystal as relaxed in r²SCAN+rVV10, with no atom moved, in HISS, which has exact exchange only at middle range, on PBE: at most 36%, where two electrons are 0.8 Å apart, and none where they meet or are far apart."], "values": {"band_gap_by_HISS_in_eV": 1.95, "excess_of_the_least_direct_gap_over_the_band_gap_by_HISS_in_eV": 0}, "structure": {"cell": {"a": 8.32, "b": 16.477, "c": 10.994}, "sites": [["K", "4g", 0.2234, 0.1222, 0], ["K", "4h", 0.2428, 0.387, 0.5], ["Pd", "4e", 0, 0, 0.2513], ["Se", "4g", 0.1443, 0.409, 0], ["Se", "4h", 0.1758, 0.1779, 0.5], ["Se", "8i", 0.0337, 0.8535, 0.2315], ["Se", "8i", 0.1539, 0.6516, 0.3318], ["Se", "8i", 0.2011, 0.3238, 0.1673], ["Se", "8i", 0.2085, 0.5167, 0.2701]], "relaxed_in": "r²SCAN+rVV10", "starting_structure": "a measured one from the Crystallography Open Database"}, "notes_on_the_results": {"notes": ["Band gap (HISS): 1.95 eV, direct, at Γ. r²SCAN+rVV10's own gap is 1.00 eV, and direct."]}, "run_times": {"this_calculation": ["HISS single point with band energies (52 atoms, 4 k-points, bands at 2 k-points): 76 min on 32 vCPUs (AMD EPYC)."]}}